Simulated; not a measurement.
{"formula": "LaVF5", "space_group": "C2/c", "property": "dielectric response", "method": {"name": "r²SCAN+U (U = 1 eV on V) finite displacements for the vibrations and the Born charges, by forces and Berry phases, and HSE06 perturbation theory for the electronic permittivity, at 0 K, in its magnetic order", "program": "dft", "known_error": "In our tests of this method on magnetic insulators in which HSE06 gave a value, most of them with a U, the electronic permittivity was typically 5% from the measured one (12 crystals, whose mean errors reached 10%), and the static one typically 7% (15, many measured at room temperature, whose mean errors reached 21%)."}, "notes": ["Perturbation theory here doesn't take r²SCAN with spin, so the electronic permittivity is HSE06's, on the same structure.", "The indices and the reflectance, at normal incidence, hold well below the gap and above the vibrations, and the polarisability is by Clausius and Mossotti's relation. A single permittivity is a mean over directions, and the single index and the reflectance follow from the mean electronic permittivity. The principal indices are listed lowest first, and the birefringence is their spread.", "Tensors have x along a and y in the plane of a and b, and a Born tensor is that of the atom at its site's listed position, with a row for each direction of the field. An element's sites are numbered in the structure's order.", "The listed frequencies are harmonic, at Γ and transverse, with each degenerate set given once. Stability away from Γ wasn't calculated.", "The remaining notes are on the crystal's structure and ground state.", "In our tests on five chlorides and bromides, the gap in r²SCAN with a U was up to 1.5 eV too narrow. We have tested no fluoride, whose gap may be several eV too narrow.", "r²SCAN+U can choose the wrong magnetic order, or give one to a crystal that really has none."], "caution": "The crystal's structure or ground state is in some doubt; see the notes after the results.", "values": {"static_permittivity": 6.5, "electronic_permittivity": 2.2, "ionic_permittivity": 4.3, "refractive_index": 1.48, "principal_refractive_indices": [1.471, 1.474, 1.509], "birefringence": 0.038, "reflectance_below_the_gap": 0.038, "electronic_polarisability_Å3_per_formula_unit": 8.06, "static_permittivity_tensor": [[5.72, 0, -0.98], [0, 6.14, 0], [-0.98, 0, 7.66]], "electronic_permittivity_tensor": [[2.26, 0, 0.04], [0, 2.16, 0], [0.04, 0, 2.19]], "born_charges_e": [{"site": "La", "mean": 3.91, "tensor": [[4.12, 0, 0.08], [0, 3.65, 0], [0.09, 0, 3.97]]}, {"site": "V", "mean": 2.12, "tensor": [[2.2, -0.19, 0.14], [-0.21, 2.16, 0.27], [0.13, 0.19, 2.0]]}, {"site": "F1", "mean": -1.14, "tensor": [[-0.71, 0, 0.4], [0, -1.31, 0], [0.41, 0, -1.4]]}, {"site": "F2", "mean": -1.23, "tensor": [[-0.73, -0.11, 0.37], [-0.09, -1.61, 0.21], [0.37, 0.21, -1.35]]}, {"site": "F3", "mean": -1.22, "tensor": [[-2.08, -0.16, -0.68], [-0.14, -0.64, -0.03], [-0.68, -0.05, -0.94]]}], "infrared_active_frequencies_cm-1": [89, 109, 109, 125, 163, 173, 175, 181, 213, 230, 257, 262, 267, 283, 289, 357, 373, 391, 436, 446, 510], "permittivity_that_each_adds": [1.15, 0.26, 0.05, 0.4, 0.07, 0.05, 0.03, 0.31, 0.1, 0.1, 0.04, 0.0, 0.49, 0.02, 0.06, 0.29, 0.1, 0.14, 0.12, 0.53, 0.01], "other_optical_frequencies_cm-1": [37, 52, 59, 103, 116, 133, 160, 163, 194, 199, 242, 252, 302, 378, 396, 418, 501, 511], "highest_polar_longitudinal_frequency_cm-1": 591}, "structure": {"cell": {"a": 9.493, "b": 6.835, "c": 8.022, "beta": 115}, "sites": [["La", "4e", 0, 0.4455, 0.25], ["V", "4a", 0, 0, 0], ["F", "4e", 0, 0.091, 0.25], ["F", "8f", 0.0086, 0.3053, 0.969], ["F", "8f", 0.2371, 0.0226, 0.6209]], "relaxed_in": "r²SCAN+U (U = 1 eV on V)", "starting_structure": "a calculated one from the Alexandria database"}, "ground_state": {"method": "r²SCAN+U", "program": "dft", "energy_above_hull_meV_per_atom": 103, "magnetic_order": "ferromagnetic", "kind_of_order_is_decided_in_this_method": false}, "notes_on_the_results": {"notes": ["Of the 4.30 that the ions add to the mean permittivity, 1.15 comes from the vibration at 89 cm⁻¹ (kinetic energy 53% F, 34% La and 13% V), 0.53 from that at 446 cm⁻¹ (75% F and 22% V) and 0.49 from that at 267 cm⁻¹ (69% F and 24% V). The polar vibrations' mean frequency, weighted by what each adds and taken over inverse squares, is 137 cm⁻¹.", "The lowest optical vibration's kinetic energy is 99% F, and the highest one's 100% F.", "The structure's symmetry forbids piezoelectricity.", "For comparison, the crystal was relaxed again and calculated wholly in PBEsol, with a U of 2.4 eV on V. Its volume there is 1.4% smaller. Its gap on the k-mesh is then 2.12 eV. That gives a mean electronic permittivity of 2.50 and a static one of 6.84, with the lowest vibration at 45 cm⁻¹. That relaxation, and any run in PBEsol with phonons or Berry phases, count in this record's times, but not in its values.", "The remaining notes are on the crystal's structure and ground state.", "The magnetic order is undecided, since the lowest states are too close to rank with confidence."]}, "run_times": {"this_property": ["r²SCAN+U finite-difference Γ-point phonons with their ground state (14 atoms, 75 k-points, spin-polarised): 4.5 min on 16 vCPUs (Intel Xeon).", "r²SCAN+U single point with Berry-phase polarisation, 22 runs (14 atoms, 100 k-points, spin-polarised): 4 to 46 s each on 16 vCPUs, summing to 9.3 min.", "HSE06 single point (14 atoms, 18 k-points, spin-polarised): 10 s on 16 vCPUs (AMD EPYC).", "HSE06 DFPT permittivity and Born charges with their ground state (14 atoms, 18 k-points, further k-points of its own for the field's response, spin-polarised): 5.2 min on 32 vCPUs (Intel Xeon).", "PBEsol+U single point (14 atoms, 45 k-points, spin-polarised): 16 s on 4 vCPUs (Intel Xeon).", "PBEsol+U single point (14 atoms, 192 k-points, spin-polarised): 13 s on 16 vCPUs (Intel Xeon).", "PBEsol+U relaxation (14 atoms, 45 k-points, spin-polarised, 5 steps): 9 s on 16 vCPUs (Intel Xeon).", "PBEsol+U single point with band energies, 2 runs (14 atoms, 192 k-points, spin-polarised): 42 s (bands at 107 k-points) and 45 s (bands at 58 k-points) on 16 vCPUs (Intel Xeon).", "PBEsol+U DFPT Γ-point phonons, permittivity and Born charges with their ground state (14 atoms, 75 k-points, further k-points of its own for the field's response, spin-polarised): 35 s on 16 vCPUs (AMD EPYC).", "Together these used 7.2 vCPU-hours."]}}